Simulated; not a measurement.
{"material": "Au₃In on AlGaAs₂(001)", "family": "metallic compounds on III–V and II–VI semiconductors", "design": {"semiconductor": "AlGaAs2", "face": "(001)", "contact": "Au3In"}, "name": "Au₃In on AlGaAs₂(001)", "semiconductor": "AlGaAs2", "semiconductor_face": "(001)", "contact": "Au3In", "contact_structure": "relaxed from COD 1510500", "contact_space_group": "Pmmn", "spin": "none, so any magnetic order is left out", "terminating_element": null, "segregated_element": null, "method": "Periodic cells of alternating semiconductor and contact, each with two interfaces and its own orientation of the contact, which takes the strain. The learned potential PET-MAD chose each cell's endings and arrangement. Our DFT code then relaxed all but the semiconductor's middle in r²SCAN (PAW, 480 eV). That build's own runs of the bulk crystals set its energies and levels against tables of the crystals' lattices, energies of formation and HSE06 band edges. Those tables and the comparison with measurements were made beforehand, with older builds of our DFT code. The potential searched cell 1 twice, on slabs with 6 and with 12 Å of the contact, and the first structure was kept unless the second was over 0.02 J/m² lower by that potential. A barrier joins r²SCAN's Fermi level to the bulk's HSE06 band edges through the electrostatic potential in that middle, with spin–orbit coupling in the valence edge. It and the interface energy are means of the cell's two interfaces. The interface energy is against the bulk semiconductor and the strained contact, whose strain energy is the learned potential's, at the chemical potentials given, which are in the middle of any range that is left free, and against the pure element for any added atoms. That with no reservoir has each cell at the potentials that favour it least, of those that the two crystals allow with the difference between the two mixed elements held as given. A relaxation has settled once its forces are under 0.12 eV/Å and the next step promises under 0.03 eV, or once they are under 0.35 eV/Å and two steps have gained under 0.03 eV.", "check_against_measurements": {"summary": "This method failed its comparison with measurements on such contacts. Against 47 published barriers of cleanly laid contacts on III–V crystals, nearly all pure metals and two on an antimony-covered face, it was 0.30 eV off (root mean square), and 0.19 eV too low on average. The difference between two contacts on one crystal was 0.22 eV off, which is worse than the 0.17 eV of predicting none, though the difference between two semiconductors under one metal did beat that. These compounds, the ordered alloys and interface energies are unchecked. So these values are this method's, and aren't known to be a real contact's.", "properties": {}}, "notes": ["arsenic's chemical potential is against its layers as r²SCAN relaxed them, which lie much further apart than in grey arsenic", "every interface is clean and at 0 K; the search lets the outer 3 to 4 Å of each crystal mix, which for a reactive metal can take up most or all of the contact, as that may be only 11 Å thick", "the search is short and can miss the lowest arrangement, and the barriers have no image lowering or band bending", "the k-mesh is shifted to leave out the zone's centre, so states at a band's very edge aren't sampled; a negative barrier means that the Fermi level lies in the band, and its size is rough", "VASP supplied the band edges' small steps from the k-mesh to the true extrema, and the spin–orbit shift", "the two mixed elements' chemical potentials differ as the energies of formation of AlAs and GaAs do, or as nearly as the contact allows", "AlGaAs₂ is an ordered crystal, which stands for the alloy with equal parts", "a parent compound's calculated gap is 0.2 to 0.4 eV too narrow, so this crystal's is probably narrower than the real alloy's"], "caution": "Some of these results are doubtful; see the notes after them.", "electron_barrier_eV": 1.07, "hole_barrier_eV": 0.67, "hse06_band_gap_eV": 1.74, "interface_energy_J_per_m2": 0.53, "interface_energy_with_no_reservoir_J_per_m2": 0.76, "values_are": "means over the cells", "cells_without_a_result": 0, "barrier_standard_error_eV": 0.08, "barrier_standard_error_is": "from the 0.14 eV by which such a contact's cells usually scatter", "chemical_potentials_against_the_elements_eV": {"Al": -0.79, "Ga": -0.45, "As": -0.45, "Au": -0.1, "In": -0.29}, "cells": [{"contact_face": "(011)", "contact_strains_percent": [3.2, -2.9], "area_angstrom2": 112.8, "formula": "Al28As49Au61Ga28In18", "electron_barrier_eV": 1.06, "hole_barrier_eV": 0.68, "interface_energy_J_per_m2": 0.56, "rough_electron_barriers_at_the_semiconductors_upper_and_lower_faces_from_the_field_in_its_middle_eV": [0.99, 1.13], "k_mesh": [4, 2, 1], "largest_force_eV_per_angstrom": 0.043, "relaxation_settled": true, "thickest_mixed_layer_angstrom": 0.0, "contact_atoms": 79, "contact_atoms_over_3.6_angstrom_from_the_semiconductors": 53, "structure_from_the_learned_potential": {"lattice_angstrom": [[4.015, 8.029, 0.0], [-12.044, 4.015, 0.0], [6.263, -0.262, 35.113]], "species": ["Au", "Au", "Au", "In", "In", "In", "In", "In", "In", "Au", "Au", "Au", "Au", "Au", "Au", "Au", "Au", "Au", "Au", "Au", "Au", "Au", "Au", "Au", "Au", "Al", "Al", "Al", "Al", "Al", "Al", "Al", "As", "As", "As", "As", "As", "As", "As", "Ga", "Ga", "Ga", "Ga", "Ga", "Ga", "Ga", "As", "As", "As", "As", "As", "As", "As", "Al", "Al", "Al", "Al", "Al", "Al", "Al", "As", "As", "As", "As", "As", "As", "As", "Ga", "Ga", "Ga", "Ga", "Ga", "Ga", "Ga", "As", "As", "As", "As", "As", "As", "As", "Al", "Al", "Al", "Al", "Al", "Al", "Al", "As", "As", "As", "As", "As", "As", "As", "Ga", "Ga", "Ga", "Ga", "Ga", "Ga", "Ga", "As", "As", "As", "As", "As", "As", "As", "Al", "Al", "Al", "Al", "Al", "Al", "Al", "As", "As", "As", "As", "As", "As", "As", "Ga", "Ga", "Ga", "Ga", "Ga", "Ga", "Ga", "Au", "Au", "Au", "Au", "Au", "Au", "Au", "Au", "Au", "In", "In", "In", "In", "In", "In", "Au", "Au", "Au", "Au", "Au", "Au", "Au", "Au", "Au", "Au", "Au", "Au", "Au", "Au", "Au", "Au", "Au", "Au", "In", "In", "In", "In", "In", "In", "Au", "Au", "Au", "Au", "Au", "Au", "Au", "Au", "Au", "Au", "Au", "Au", "Au", "Au", "Au"], "cartesian_positions_angstrom": [[-0.187, 4.577, -14.579], [-9.515, 4.415, -14.567], [-2.638, 8.771, -14.455], [-9.482, 7.467, -14.294], [-6.764, 3.511, -14.218], [-0.059, 7.557, -14.122], [-5.091, 7.495, -13.963], [-2.393, 2.94, -13.83], [-7.774, 10.91, -13.537], [-2.498, 5.971, -13.55], [0.251, 1.861, -13.451], [-7.789, 5.91, -12.809], [1.647, 5.844, -12.73], [-4.372, 9.696, -12.338], [-4.656, 2.453, -12.219], [-4.922, 5.341, -12.236], [-9.783, 4.041, -11.588], [-1.97, 7.987, -11.616], [-6.434, 8.036, -11.481], [0.919, 8.276, -11.391], [-2.511, 4.181, -11.332], [-9.158, 7.876, -11.235], [-0.411, 0.29, -11.116], [-6.98, 3.779, -11.155], [0.162, 3.687, -11.176], [2.021, 6.147, -10.162], [-5.917, 10.055, -10.062], [-6.097, 5.976, -10.012], [-10.202, 5.934, -9.98], [-1.945, 2.13, -9.966], [-1.978, 6.172, -9.94], [-1.935, 9.833, -9.925], [-8.004, 10.06, -8.642], [-4.054, 6.04, -8.564], [0.068, 6.056, -8.567], [-8.103, 6.001, -8.563], [-3.983, 10.011, -8.513], [-3.965, 2.017, -8.494], [-0.028, 2.001, -8.397], [-8.036, 8.043, -7.158], [-4.026, 4.043, -7.1], [-4.039, 8.013, -7.077], [-8.026, 4.009, -7.096], [0.025, 8.032, -7.082], [0.02, 4.072, -7.072], [-8.03, 11.98, -7.071], [-10.029, 4.003, -5.665], [2.034, 4.026, -5.676], [-6.024, 4.019, -5.668], [-6.053, 8.03, -5.678], [2.014, 8.018, -5.652], [-2.01, 4.029, -5.676], [-2.007, 8.023, -5.676], [-6.022, 10.037, -4.256], [-10.037, 6.022, -4.256], [-6.022, 2.007, -4.256], [-6.022, 6.022, -4.256], [2.007, 6.022, -4.256], [-2.007, 2.007, -4.256], [-2.007, 6.022, -4.256], [-4.015, 10.037, -2.844], [-8.029, 6.022, -2.844], [-4.015, 2.007, -2.844], [-4.015, 6.022, -2.844], [-8.029, 10.037, -2.844], [0.0, 2.007, -2.844], [0.0, 6.022, -2.844], [-8.029, 4.015, -1.422], [-8.029, 8.029, -1.422], [-4.015, 4.015, -1.422], [-4.015, 8.029, -1.422], [0.0, 0.0, -1.422], [0.0, 4.015, -1.422], [0.0, 8.029, -1.422], [-10.037, 4.015, -0.0], [2.007, 4.015, -0.0], [-6.022, 4.015, -0.0], [-6.022, 8.029, -0.0], [2.007, 8.029, -0.0], [-2.007, 4.015, -0.0], [-2.007, 8.029, -0.0], [-6.022, 10.037, 1.411], [-10.037, 6.022, 1.411], [-6.022, 2.007, 1.411], [-6.022, 6.022, 1.411], [2.007, 6.022, 1.411], [-2.007, 2.007, 1.411], [-2.007, 6.022, 1.411], [-4.015, 10.037, 2.822], [-8.029, 6.022, 2.822], [-4.015, 2.007, 2.822], [-4.015, 6.022, 2.822], [-8.029, 10.037, 2.822], [0.0, 2.007, 2.822], [0.0, 6.022, 2.822], [-8.029, 4.015, 4.245], [-8.029, 8.029, 4.245], [-4.015, 4.015, 4.245], [-4.015, 8.029, 4.245], [0.0, 0.0, 4.245], [0.0, 4.015, 4.245], [0.0, 8.029, 4.245], [-10.042, 3.984, 5.695], [2.011, 3.991, 5.683], [-6.017, 4.045, 5.687], [-6.031, 8.035, 5.676], [2.012, 8.005, 5.674], [-2.013, 4.007, 5.662], [-1.997, 8.051, 5.66], [-1.994, 6.033, 7.035], [-2.044, 1.993, 7.059], [-5.962, 2.028, 7.071], [2.034, 5.996, 7.094], [-10.046, 5.993, 7.092], [-6.038, 6.059, 7.107], [-6.056, 10.007, 7.122], [-3.978, 10.005, 8.446], [-3.986, 6.034, 8.469], [0.002, 6.021, 8.456], [-0.047, 1.978, 8.47], [-8.056, 6.04, 8.554], [-3.989, 2.004, 8.567], [-8.045, 9.939, 8.62], [-7.854, 3.967, 9.83], [-3.647, 8.025, 9.852], [-0.097, 4.007, 9.87], [3.67, 8.004, 9.866], [-3.921, 4.065, 9.965], [-0.044, 7.977, 9.975], [-8.362, 7.945, 10.144], [-5.915, 4.21, 11.45], [-1.945, 4.576, 11.505], [1.628, 3.941, 11.657], [1.893, 7.944, 11.6], [-1.907, 7.846, 11.675], [-11.303, 4.878, 11.983], [-4.705, 8.632, 12.067], [-8.656, 3.715, 12.169], [-7.239, 7.557, 12.377], [-4.137, 5.978, 12.758], [-6.892, 10.312, 12.927], [-1.549, 2.283, 13.026], [0.068, 6.135, 13.026], [-6.595, 2.176, 13.441], [-9.302, 6.165, 13.599], [0.069, 8.974, 13.575], [2.738, 5.412, 13.812], [-6.533, 5.188, 14.029], [-2.169, 4.785, 14.441], [0.375, 0.923, 14.834], [-4.885, 8.84, 14.863], [-2.226, 7.637, 14.69], [0.549, 3.765, 14.654], [-8.878, 3.666, 15.011], [1.931, 7.598, 15.385], [-4.578, 3.3, 15.119], [-7.338, 7.513, 15.439], [-1.91, 2.373, 15.978], [-4.477, 6.152, 15.805], [-7.318, 10.346, 15.84], [-0.358, 6.039, 16.353], [-2.885, 10.087, 16.575], [-9.65, 6.092, 16.574], [-0.292, 8.909, 16.711], [-6.922, 4.88, 16.884], [2.353, 4.922, 16.732], [-2.781, 4.551, 17.509], [-5.48, 8.585, 17.58], [-0.111, 0.617, 17.621], [-2.679, 7.406, 17.692], [-9.361, 3.418, 17.869], [0.029, 3.489, 17.786], [1.48, 7.166, 18.325], [-5.094, 3.128, 18.548], [-7.836, 7.211, 18.46], [-5.075, 6.005, 18.796], [-7.799, 10.102, 18.762], [-2.375, 1.943, 18.934], [-0.9, 5.734, 19.377], [-3.559, 9.648, 19.44], [-10.189, 5.758, 19.471], [-0.834, 8.575, 19.762], [-7.431, 4.409, 19.837], [1.826, 4.599, 19.759]]}, "structure_relaxed_in_r2scan": {"lattice_angstrom": [[4.015, 8.029, 0.0], [-12.044, 4.015, 0.0], [6.235, -0.239, 35.019]], "species": ["Au", "Au", "Au", "In", "In", "In", "In", "In", "In", "Au", "Au", "Au", "Au", "Au", "Au", "Au", "Au", "Au", "Au", "Au", "Au", "Au", "Au", "Au", "Au", "Al", "Al", "Al", "Al", "Al", "Al", "Al", "As", "As", "As", "As", "As", "As", "As", "Ga", "Ga", "Ga", "Ga", "Ga", "Ga", "Ga", "As", "As", "As", "As", "As", "As", "As", "Al", "Al", "Al", "Al", "Al", "Al", "Al", "As", "As", "As", "As", "As", "As", "As", "Ga", "Ga", "Ga", "Ga", "Ga", "Ga", "Ga", "As", "As", "As", "As", "As", "As", "As", "Al", "Al", "Al", "Al", "Al", "Al", "Al", "As", "As", "As", "As", "As", "As", "As", "Ga", "Ga", "Ga", "Ga", "Ga", "Ga", "Ga", "As", "As", "As", "As", "As", "As", "As", "Al", "Al", "Al", "Al", "Al", "Al", "Al", "As", "As", "As", "As", "As", "As", "As", "Ga", "Ga", "Ga", "Ga", "Ga", "Ga", "Ga", "Au", "Au", "Au", "Au", "Au", "Au", "Au", "Au", "Au", "In", "In", "In", "In", "In", "In", "Au", "Au", "Au", "Au", "Au", "Au", "Au", "Au", "Au", "Au", "Au", "Au", "Au", "Au", "Au", "Au", "Au", "Au", "In", "In", "In", "In", "In", "In", "Au", "Au", "Au", "Au", "Au", "Au", "Au", "Au", "Au", "Au", "Au", "Au", "Au", "Au", "Au"], "cartesian_positions_angstrom": [[-0.167, 4.592, -14.554], [-9.49, 4.429, -14.545], [-2.618, 8.767, -14.394], [-9.509, 7.432, -14.285], [-6.789, 3.49, -14.246], [-0.069, 7.545, -14.071], [-5.048, 7.5, -13.95], [-2.338, 2.962, -13.783], [-7.688, 10.889, -13.488], [-2.481, 5.952, -13.466], [0.23, 1.828, -13.457], [-7.761, 5.927, -12.843], [1.684, 5.822, -12.753], [-4.408, 9.724, -12.357], [-4.6, 2.418, -12.215], [-4.906, 5.32, -12.253], [-9.714, 4.066, -11.556], [-1.957, 7.995, -11.603], [-6.453, 8.049, -11.5], [1.058, 8.302, -11.513], [-2.519, 4.144, -11.273], [-9.174, 7.854, -11.229], [-0.323, 0.293, -11.063], [-6.927, 3.749, -11.221], [0.152, 3.637, -11.179], [2.021, 6.183, -10.18], [-5.918, 10.056, -10.066], [-6.143, 5.983, -10.046], [-10.24, 5.927, -9.951], [-1.986, 2.091, -9.923], [-2.004, 6.184, -9.935], [-1.954, 9.82, -9.915], [-8.013, 10.061, -8.646], [-4.088, 6.05, -8.575], [0.062, 6.062, -8.584], [-8.126, 6.0, -8.558], [-4.001, 10.004, -8.506], [-3.998, 2.021, -8.468], [-0.056, 2.001, -8.366], [-8.045, 8.046, -7.166], [-4.044, 4.055, -7.108], [-4.046, 8.007, -7.072], [-8.041, 4.0, -7.099], [0.016, 8.028, -7.086], [0.014, 4.091, -7.076], [-8.042, 11.977, -7.061], [-10.038, 4.003, -5.664], [2.027, 4.028, -5.677], [-6.036, 4.023, -5.669], [-6.062, 8.031, -5.679], [2.001, 8.015, -5.646], [-2.022, 4.036, -5.683], [-2.01, 8.02, -5.676], [-6.022, 10.037, -4.256], [-10.037, 6.022, -4.256], [-6.022, 2.007, -4.256], [-6.022, 6.022, -4.256], [2.007, 6.022, -4.256], [-2.007, 2.007, -4.256], [-2.007, 6.022, -4.256], [-4.015, 10.037, -2.844], [-8.029, 6.022, -2.844], [-4.015, 2.007, -2.844], [-4.015, 6.022, -2.844], [-8.029, 10.037, -2.844], [0.0, 2.007, -2.844], [0.0, 6.022, -2.844], [-8.029, 4.015, -1.422], [-8.029, 8.029, -1.422], [-4.015, 4.015, -1.422], [-4.015, 8.029, -1.422], [0.0, 0.0, -1.422], [0.0, 4.015, -1.422], [0.0, 8.029, -1.422], [-10.037, 4.015, 0.0], [2.007, 4.015, 0.0], [-6.022, 4.015, 0.0], [-6.022, 8.029, 0.0], [2.007, 8.029, 0.0], [-2.007, 4.015, 0.0], [-2.007, 8.029, 0.0], [-6.022, 10.037, 1.411], [-10.037, 6.022, 1.411], [-6.022, 2.007, 1.411], [-6.022, 6.022, 1.411], [2.007, 6.022, 1.411], [-2.007, 2.007, 1.411], [-2.007, 6.022, 1.411], [-4.015, 10.037, 2.822], [-8.029, 6.022, 2.822], [-4.015, 2.007, 2.822], [-4.015, 6.022, 2.822], [-8.029, 10.037, 2.822], [0.0, 2.007, 2.822], [0.0, 6.022, 2.822], [-8.029, 4.015, 4.245], [-8.029, 8.029, 4.245], [-4.015, 4.015, 4.245], [-4.015, 8.029, 4.245], [0.0, 0.0, 4.245], [0.0, 4.015, 4.245], [0.0, 8.029, 4.245], [-10.043, 3.986, 5.687], [2.01, 3.991, 5.678], [-6.019, 4.036, 5.68], [-6.03, 8.034, 5.67], [2.011, 8.007, 5.667], [-2.013, 4.001, 5.658], [-1.998, 8.045, 5.658], [-1.995, 6.024, 7.043], [-2.043, 1.989, 7.073], [-5.964, 2.021, 7.081], [2.03, 5.999, 7.094], [-10.059, 5.991, 7.098], [-6.032, 6.05, 7.103], [-6.045, 10.01, 7.118], [-3.981, 10.001, 8.455], [-3.99, 6.022, 8.468], [0.0, 6.004, 8.448], [-0.05, 1.991, 8.488], [-8.052, 6.019, 8.536], [-3.993, 1.986, 8.57], [-8.037, 9.962, 8.603], [-7.855, 3.962, 9.853], [-3.667, 8.004, 9.851], [-0.077, 4.015, 9.905], [3.667, 8.015, 9.876], [-3.928, 4.042, 9.956], [-0.014, 7.945, 9.979], [-8.339, 7.95, 10.068], [-5.916, 4.184, 11.452], [-1.969, 4.554, 11.512], [1.721, 4.01, 11.632], [1.906, 7.916, 11.616], [-1.923, 7.823, 11.668], [-11.309, 4.819, 12.037], [-4.692, 8.569, 12.087], [-8.671, 3.732, 12.201], [-7.253, 7.541, 12.311], [-4.155, 5.913, 12.806], [-6.853, 10.248, 12.943], [-1.555, 2.256, 13.052], [0.064, 6.11, 12.962], [-6.61, 2.146, 13.444], [-9.311, 6.2, 13.624], [0.052, 8.914, 13.578], [2.722, 5.498, 13.798], [-6.594, 5.142, 14.018], [-2.106, 4.782, 14.426], [0.411, 0.98, 14.88], [-4.837, 8.874, 14.879], [-2.236, 7.61, 14.69], [0.575, 3.8, 14.633], [-8.913, 3.684, 15.074], [1.962, 7.676, 15.368], [-4.566, 3.281, 15.04], [-7.286, 7.533, 15.359], [-1.95, 2.396, 15.991], [-4.514, 6.113, 15.75], [-7.353, 10.349, 15.817], [-0.334, 6.096, 16.326], [-2.878, 10.123, 16.593], [-9.604, 6.123, 16.583], [-0.316, 8.931, 16.719], [-6.944, 4.905, 16.889], [2.357, 4.937, 16.715], [-2.763, 4.582, 17.481], [-5.464, 8.625, 17.557], [-0.086, 0.666, 17.622], [-2.741, 7.406, 17.625], [-9.414, 3.412, 17.9], [0.018, 3.507, 17.731], [1.509, 7.183, 18.253], [-5.066, 3.161, 18.5], [-7.811, 7.285, 18.401], [-5.102, 6.017, 18.729], [-7.853, 10.144, 18.776], [-2.433, 1.905, 18.962], [-0.873, 5.777, 19.295], [-3.523, 9.68, 19.426], [-10.154, 5.795, 19.455], [-0.894, 8.563, 19.717], [-7.483, 4.442, 19.777], [1.763, 4.605, 19.772]]}}, {"contact_face": "(111)", "contact_strains_percent": [5.1, -5.6], "area_angstrom2": 96.7, "formula": "Al30As48Au50Ga24In16", "electron_barrier_eV": 1.03, "hole_barrier_eV": 0.71, "interface_energy_J_per_m2": 0.54, "k_mesh": [4, 2, 1], "largest_force_eV_per_angstrom": 0.054, "relaxation_settled": true, "thickest_mixed_layer_angstrom": 0.0, "contact_atoms": 66, "contact_atoms_over_3.6_angstrom_from_the_semiconductors": 38, "structure_from_the_learned_potential": {"lattice_angstrom": [[8.029, 0.0, 0.0], [0.0, 12.044, 0.0], [-2.215, 0.443, 37.519]], "species": ["Au", "In", "Au", "In", "In", "Au", "Au", "Au", "In", "Au", "Au", "Au", "Au", "Au", "Au", "Au", "Au", "Al", "Al", "Al", "Al", "Al", "Al", "As", "As", "As", "As", "As", "As", "Ga", "Ga", "Ga", "Ga", "Ga", "Ga", "As", "As", "As", "As", "As", "As", "Al", "Al", "Al", "Al", "Al", "Al", "As", "As", "As", "As", "As", "As", "Ga", "Ga", "Ga", "Ga", "Ga", "Ga", "As", "As", "As", "As", "As", "As", "Al", "Al", "Al", "Al", "Al", "Al", "As", "As", "As", "As", "As", "As", "Ga", "Ga", "Ga", "Ga", "Ga", "Ga", "As", "As", "As", "As", "As", "As", "Al", "Al", "Al", "Al", "Al", "Al", "As", "As", "As", "As", "As", "As", "Ga", "Ga", "Ga", "Ga", "Ga", "Ga", "As", "As", "As", "As", "As", "As", "Al", "Al", "Al", "Al", "Al", "Al", "Au", "Au", "Au", "Au", "Au", "Au", "In", "Au", "Au", "In", "Au", "Au", "In", "In", "Au", "Au", "Au", "Au", "Au", "In", "In", "Au", "Au", "Au", "Au", "In", "In", "Au", "Au", "Au", "Au", "Au", "Au", "Au", "Au", "In", "In", "Au", "Au", "Au", "Au", "In", "In", "Au", "Au", "Au", "Au", "Au", "Au"], "cartesian_positions_angstrom": [[6.541, 2.691, -14.117], [8.08, 0.29, -13.696], [1.47, 9.446, -13.449], [4.11, 5.984, -13.201], [4.156, 10.008, -13.037], [3.954, 2.054, -12.954], [1.21, 6.418, -12.762], [6.899, 10.032, -12.693], [0.229, 3.836, -12.257], [5.61, 3.988, -11.606], [5.72, 7.721, -11.602], [2.755, 4.026, -11.356], [2.575, 12.011, -11.546], [5.355, 0.094, -11.365], [3.002, 8.113, -11.281], [8.018, 0.541, -10.953], [0.276, 8.276, -10.916], [6.109, 9.967, -10.123], [2.069, 1.991, -10.01], [6.019, 2.131, -9.968], [1.922, 6.065, -10.061], [5.906, 5.86, -9.963], [2.035, 10.134, -9.973], [4.096, 10.006, -8.588], [7.964, 6.017, -8.569], [0.034, 2.08, -8.506], [4.032, 1.991, -8.503], [8.038, 10.089, -8.523], [3.916, 6.016, -8.524], [4.066, 12.01, -7.116], [4.017, 8.029, -7.106], [3.972, 4.012, -7.091], [8.021, 8.039, -7.112], [8.052, 0.066, -7.067], [-0.012, 4.081, -7.051], [6.044, -0.001, -5.664], [5.992, 4.018, -5.67], [6.023, 8.027, -5.678], [2.048, -0.006, -5.682], [1.994, 4.016, -5.65], [2.002, 8.031, -5.686], [6.022, 10.037, -4.256], [6.022, 2.007, -4.256], [6.022, 6.022, -4.256], [2.007, 10.037, -4.256], [2.007, 2.007, -4.256], [2.007, 6.022, -4.256], [0.0, 10.037, -2.844], [0.0, 2.007, -2.844], [0.0, 6.022, -2.844], [4.015, 10.037, -2.844], [4.015, 2.007, -2.844], [4.015, 6.022, -2.844], [0.0, 0.0, -1.422], [8.029, 4.015, -1.422], [8.029, 8.029, -1.422], [4.015, 12.044, -1.422], [4.015, 4.015, -1.422], [4.015, 8.029, -1.422], [6.022, 0.0, 0.0], [6.022, 4.015, 0.0], [6.022, 8.029, 0.0], [2.007, 0.0, 0.0], [2.007, 4.015, 0.0], [2.007, 8.029, 0.0], [6.022, 10.037, 1.411], [6.022, 2.007, 1.411], [6.022, 6.022, 1.411], [2.007, 10.037, 1.411], [2.007, 2.007, 1.411], [2.007, 6.022, 1.411], [0.0, 10.037, 2.822], [0.0, 2.007, 2.822], [0.0, 6.022, 2.822], [4.015, 10.037, 2.822], [4.015, 2.007, 2.822], [4.015, 6.022, 2.822], [0.0, 0.0, 4.245], [8.029, 4.015, 4.245], [8.029, 8.029, 4.245], [4.015, 12.044, 4.245], [4.015, 4.015, 4.245], [4.015, 8.029, 4.245], [6.023, -0.001, 5.666], [6.024, 4.017, 5.665], [6.023, 8.015, 5.668], [2.008, -0.004, 5.681], [2.007, 4.018, 5.674], [2.007, 8.023, 5.673], [6.023, 10.029, 7.062], [6.026, 2.011, 7.07], [1.996, 10.026, 7.088], [6.017, 6.012, 7.088], [2.01, 2.012, 7.088], [2.007, 6.021, 7.092], [4.024, 10.032, 8.474], [4.03, 2.034, 8.492], [8.023, 1.996, 8.495], [8.023, 6.003, 8.503], [8.008, 10.018, 8.502], [4.015, 6.013, 8.514], [4.035, 0.007, 9.867], [4.036, 8.038, 9.906], [0.006, 3.996, 9.927], [8.015, 12.032, 9.914], [8.001, 8.006, 9.923], [4.025, 4.018, 9.962], [2.03, 12.005, 11.292], [2.011, 8.045, 11.302], [6.004, 12.035, 11.348], [1.996, 3.926, 11.372], [6.05, 4.063, 11.41], [6.01, 7.977, 11.406], [2.046, 6.028, 12.69], [5.889, 2.029, 12.768], [2.118, 10.036, 12.776], [6.018, 10.004, 12.799], [1.983, 1.856, 12.857], [6.014, 6.025, 12.984], [3.888, 4.92, 14.119], [0.093, 10.968, 14.009], [0.17, 6.599, 14.255], [7.855, 1.703, 14.332], [3.966, 2.075, 14.389], [4.042, 9.989, 14.4], [1.069, 4.079, 14.853], [2.985, 7.422, 14.706], [6.586, 8.958, 15.203], [5.758, 11.997, 15.338], [5.756, 6.327, 15.635], [2.076, 0.35, 15.572], [5.912, 3.474, 15.931], [1.486, 9.412, 15.859], [3.054, 3.908, 16.739], [0.093, 7.377, 17.121], [4.36, 1.394, 17.276], [3.832, 10.652, 17.241], [8.017, 4.559, 17.4], [1.201, 1.966, 17.767], [5.156, 8.177, 17.693], [4.995, 5.386, 18.229], [0.9, 11.201, 17.963], [6.409, 2.69, 18.758], [2.33, 8.595, 18.555], [6.191, 11.717, 18.644], [2.164, 5.822, 18.688], [3.516, 3.199, 19.462], [7.378, 9.172, 19.26], [3.075, 0.331, 19.632], [7.175, 6.378, 19.696], [4.443, 9.842, 20.033], [0.526, 3.851, 20.278], [4.238, 7.084, 20.528], [0.143, 0.986, 20.256], [1.443, 10.397, 20.958], [5.606, 4.48, 21.14], [5.333, 1.527, 21.087], [1.288, 7.621, 21.083], [6.563, 10.916, 21.518], [2.695, 4.99, 21.698], [6.422, 8.104, 22.091], [2.297, 2.121, 21.81], [3.706, 11.531, 22.346], [7.983, 5.596, 22.482], [3.292, 8.672, 22.765], [7.345, 2.952, 23.006], [4.587, 6.217, 23.482], [0.564, 0.318, 23.008]]}, "structure_relaxed_in_r2scan": {"lattice_angstrom": [[8.029, 0.0, 0.0], [0.0, 12.044, 0.0], [-2.265, 0.344, 37.481]], "species": ["Au", "In", "Au", "In", "In", "Au", "Au", "Au", "In", "Au", "Au", "Au", "Au", "Au", "Au", "Au", "Au", "Al", "Al", "Al", "Al", "Al", "Al", "As", "As", "As", "As", "As", "As", "Ga", "Ga", "Ga", "Ga", "Ga", "Ga", "As", "As", "As", "As", "As", "As", "Al", "Al", "Al", "Al", "Al", "Al", "As", "As", "As", "As", "As", "As", "Ga", "Ga", "Ga", "Ga", "Ga", "Ga", "As", "As", "As", "As", "As", "As", "Al", "Al", "Al", "Al", "Al", "Al", "As", "As", "As", "As", "As", "As", "Ga", "Ga", "Ga", "Ga", "Ga", "Ga", "As", "As", "As", "As", "As", "As", "Al", "Al", "Al", "Al", "Al", "Al", "As", "As", "As", "As", "As", "As", "Ga", "Ga", "Ga", "Ga", "Ga", "Ga", "As", "As", "As", "As", "As", "As", "Al", "Al", "Al", "Al", "Al", "Al", "Au", "Au", "Au", "Au", "Au", "Au", "In", "Au", "Au", "In", "Au", "Au", "In", "In", "Au", "Au", "Au", "Au", "Au", "In", "In", "Au", "Au", "Au", "Au", "In", "In", "Au", "Au", "Au", "Au", "Au", "Au", "Au", "Au", "In", "In", "Au", "Au", "Au", "Au", "In", "In", "Au", "Au", "Au", "Au", "Au", "Au"], "cartesian_positions_angstrom": [[6.546, 2.719, -14.121], [8.117, 0.353, -13.706], [1.532, 9.668, -13.37], [4.137, 5.989, -13.133], [4.24, 10.032, -13.022], [3.982, 2.04, -12.94], [1.298, 6.219, -12.719], [6.947, 10.09, -12.705], [0.207, 3.672, -12.147], [5.595, 3.966, -11.578], [5.738, 7.787, -11.621], [2.745, 3.99, -11.337], [2.575, 11.993, -11.58], [5.358, 0.104, -11.352], [2.992, 8.113, -11.361], [8.016, 0.463, -10.949], [0.304, 8.253, -11.007], [6.094, 9.953, -10.118], [2.098, 1.929, -10.01], [6.058, 2.118, -9.944], [1.914, 6.093, -10.064], [5.889, 5.89, -10.003], [2.009, 10.1, -10.0], [4.072, 10.011, -8.597], [7.953, 6.012, -8.589], [0.071, 2.067, -8.492], [4.05, 1.987, -8.491], [8.024, 10.101, -8.535], [3.911, 6.009, -8.538], [4.054, 12.005, -7.116], [3.999, 8.027, -7.123], [3.977, 4.011, -7.101], [8.01, 8.034, -7.138], [8.046, 0.057, -7.067], [-0.004, 4.083, -7.06], [6.035, -0.001, -5.662], [5.996, 4.019, -5.677], [6.012, 8.028, -5.69], [2.042, -0.005, -5.678], [1.999, 4.017, -5.652], [1.989, 8.031, -5.692], [6.022, 10.037, -4.256], [6.022, 2.007, -4.256], [6.022, 6.022, -4.256], [2.007, 10.037, -4.256], [2.007, 2.007, -4.256], [2.007, 6.022, -4.256], [0.0, 10.037, -2.844], [0.0, 2.007, -2.844], [0.0, 6.022, -2.844], [4.015, 10.037, -2.844], [4.015, 2.007, -2.844], [4.015, 6.022, -2.844], [0.0, 0.0, -1.422], [8.029, 4.015, -1.422], [8.029, 8.029, -1.422], [4.015, 12.044, -1.422], [4.015, 4.015, -1.422], [4.015, 8.029, -1.422], [6.022, 0.0, 0.0], [6.022, 4.015, 0.0], [6.022, 8.029, 0.0], [2.007, 0.0, 0.0], [2.007, 4.015, 0.0], [2.007, 8.029, 0.0], [6.022, 10.037, 1.411], [6.022, 2.007, 1.411], [6.022, 6.022, 1.411], [2.007, 10.037, 1.411], [2.007, 2.007, 1.411], [2.007, 6.022, 1.411], [0.0, 10.037, 2.822], [0.0, 2.007, 2.822], [0.0, 6.022, 2.822], [4.015, 10.037, 2.822], [4.015, 2.007, 2.822], [4.015, 6.022, 2.822], [0.0, 0.0, 4.245], [8.029, 4.015, 4.245], [8.029, 8.029, 4.245], [4.015, 12.044, 4.245], [4.015, 4.015, 4.245], [4.015, 8.029, 4.245], [6.023, 0.001, 5.66], [6.024, 4.019, 5.664], [6.023, 8.024, 5.665], [2.008, 0.001, 5.677], [2.008, 4.018, 5.673], [2.008, 8.025, 5.672], [6.029, 10.036, 7.069], [6.033, 2.01, 7.072], [2.002, 10.03, 7.091], [6.026, 6.02, 7.09], [2.018, 2.013, 7.097], [2.008, 6.023, 7.101], [4.029, 10.034, 8.482], [4.043, 2.035, 8.501], [8.027, 2.0, 8.5], [8.025, 6.016, 8.518], [8.016, 10.026, 8.507], [4.025, 6.027, 8.515], [4.045, 0.006, 9.882], [4.039, 8.043, 9.923], [-0.006, 4.0, 9.931], [8.026, 12.037, 9.922], [7.996, 8.024, 9.941], [4.044, 4.028, 9.957], [2.037, 12.035, 11.295], [2.007, 8.063, 11.307], [6.024, 12.04, 11.362], [2.007, 3.964, 11.34], [6.049, 4.063, 11.42], [6.009, 7.995, 11.42], [2.051, 6.047, 12.701], [5.878, 2.026, 12.792], [2.159, 10.055, 12.77], [5.979, 10.02, 12.82], [2.077, 1.914, 12.825], [6.031, 6.038, 12.98], [3.896, 4.951, 14.146], [0.119, 10.934, 14.041], [0.154, 6.634, 14.26], [7.919, 1.697, 14.259], [3.972, 2.098, 14.423], [4.033, 10.058, 14.437], [1.058, 4.104, 14.743], [3.017, 7.45, 14.697], [6.593, 9.001, 15.268], [5.764, 12.07, 15.288], [5.72, 6.424, 15.612], [2.066, 0.317, 15.571], [5.833, 3.614, 16.049], [1.49, 9.331, 15.874], [3.009, 3.874, 16.713], [0.042, 7.293, 17.151], [4.434, 1.386, 17.301], [3.772, 10.669, 17.242], [8.166, 4.442, 17.322], [1.27, 1.902, 17.794], [5.104, 8.215, 17.7], [4.938, 5.453, 18.186], [0.796, 11.176, 17.918], [6.388, 2.84, 18.794], [2.243, 8.59, 18.551], [6.116, 11.687, 18.709], [2.181, 5.851, 18.67], [3.574, 3.211, 19.466], [7.346, 9.123, 19.246], [3.005, 0.358, 19.63], [7.178, 6.325, 19.723], [4.298, 9.878, 20.017], [0.611, 3.873, 20.166], [4.416, 7.116, 20.502], [0.077, 0.977, 20.212], [1.384, 10.384, 20.909], [5.624, 4.496, 21.25], [5.364, 1.469, 21.051], [1.301, 7.641, 21.132], [6.496, 10.798, 21.498], [2.814, 5.076, 21.657], [6.485, 8.039, 22.275], [2.213, 2.198, 21.771], [3.609, 11.562, 22.336], [8.081, 5.515, 22.398], [3.46, 8.653, 22.68], [7.344, 2.879, 22.935], [4.541, 6.227, 23.708], [0.612, 0.252, 22.929]]}}, {"contact_face": "(010)", "contact_strains_percent": [6.2, -6.7], "area_angstrom2": 96.7, "formula": "Al23As42Au62Ga24In20", "electron_barrier_eV": 1.11, "hole_barrier_eV": 0.63, "interface_energy_J_per_m2": 0.48, "k_mesh": [4, 4, 1], "largest_force_eV_per_angstrom": 0.042, "relaxation_settled": true, "thickest_mixed_layer_angstrom": 0.1, "contact_atoms": 82, "contact_atoms_over_3.6_angstrom_from_the_semiconductors": 56, "structure_from_the_learned_potential": {"lattice_angstrom": [[4.015, 8.029, 0.0], [-8.029, 8.029, 0.0], [-5.097, 0.234, 38.017]], "species": ["Au", "Au", "Au", "Au", "Au", "Au", "Au", "In", "Au", "In", "Au", "In", "Au", "Au", "Au", "Au", "Au", "Au", "Au", "Au", "Au", "Al", "Al", "In", "Al", "Al", "Al", "As", "As", "As", "As", "As", "As", "Ga", "Ga", "Ga", "Ga", "Ga", "Ga", "As", "As", "As", "As", "As", "As", "Al", "Al", "Al", "Al", "Al", "Al", "As", "As", "As", "As", "As", "As", "Ga", "Ga", "Ga", "Ga", "Ga", "Ga", "As", "As", "As", "As", "As", "As", "Al", "Al", "Al", "Al", "Al", "Al", "As", "As", "As", "As", "As", "As", "Ga", "Ga", "Ga", "Ga", "Ga", "Ga", "As", "As", "As", "As", "As", "As", "Al", "Al", "Al", "Al", "Al", "Al", "As", "As", "As", "As", "As", "As", "Ga", "Ga", "Ga", "Ga", "Ga", "Ga", "Au", "Au", "Au", "Au", "Au", "Au", "In", "In", "Au", "In", "Au", "In", "Au", "Au", "Au", "Au", "Au", "Au", "Au", "Au", "In", "In", "In", "In", "Au", "Au", "Au", "Au", "Au", "Au", "Au", "Au", "Au", "Au", "Au", "Au", "In", "In", "In", "In", "Au", "Au", "Au", "Au", "Au", "Au", "Au", "Au", "Au", "Au", "Au", "Au", "In", "In", "In", "In", "Au", "Au", "Au", "Au"], "cartesian_positions_angstrom": [[-5.808, 11.352, -14.58], [-0.592, 9.102, -14.605], [-7.262, 7.497, -14.181], [-1.104, 11.861, -14.486], [-2.504, 5.095, -14.219], [-3.252, 7.97, -14.39], [2.102, 6.028, -13.854], [0.426, 1.977, -12.965], [-2.224, 2.307, -13.382], [-0.468, 6.574, -12.924], [-4.686, 6.078, -12.769], [-4.012, 10.175, -12.748], [-3.813, 13.907, -11.987], [-0.334, 9.304, -11.809], [-1.956, 11.71, -11.737], [-5.928, 12.11, -11.68], [-5.896, 8.295, -11.634], [2.195, 7.987, -11.678], [-2.74, 7.838, -11.499], [-0.575, 4.13, -11.224], [-3.253, 4.061, -11.261], [1.9, 10.012, -10.149], [-6.082, 10.173, -10.005], [-5.875, 5.982, -10.046], [2.128, 6.049, -10.058], [-1.992, 5.982, -9.98], [-2.067, 9.883, -9.971], [-0.088, 2.025, -8.614], [-4.073, 10.063, -8.543], [0.073, 6.053, -8.602], [-0.027, 10.009, -8.527], [-4.017, 14.057, -8.484], [-3.872, 6.003, -8.396], [-0.003, 4.03, -7.159], [-0.015, 0.036, -7.117], [0.015, 8.015, -7.098], [-4.017, 8.07, -7.068], [-4.02, 12.051, -7.075], [0.009, 11.993, -7.043], [-2.012, 12.04, -5.656], [-6.037, 8.038, -5.676], [1.985, 4.011, -5.681], [2.012, 8.031, -5.666], [-1.977, 4.009, -5.669], [-1.995, 8.033, -5.668], [-2.007, 10.037, -4.256], [-6.022, 6.022, -4.256], [-6.022, 10.037, -4.256], [2.007, 6.022, -4.256], [2.007, 10.037, -4.256], [-2.007, 6.022, -4.256], [0.0, 10.037, -2.844], [-4.015, 6.022, -2.844], [-4.015, 10.037, -2.844], [-4.015, 14.051, -2.844], [0.0, 2.007, -2.844], [0.0, 6.022, -2.844], [0.0, 12.044, -1.422], [-4.015, 8.029, -1.422], [-4.015, 12.044, -1.422], [0.0, 0.0, -1.422], [0.0, 4.015, -1.422], [0.0, 8.029, -1.422], [-2.007, 12.044, 0.0], [-6.022, 8.029, 0.0], [2.007, 4.015, 0.0], [2.007, 8.029, 0.0], [-2.007, 4.015, 0.0], [-2.007, 8.029, 0.0], [-2.007, 10.037, 1.411], [-6.022, 6.022, 1.411], [-6.022, 10.037, 1.411], [2.007, 6.022, 1.411], [2.007, 10.037, 1.411], [-2.007, 6.022, 1.411], [0.0, 10.037, 2.822], [-4.015, 6.022, 2.822], [-4.015, 10.037, 2.822], [-4.015, 14.051, 2.822], [0.0, 2.007, 2.822], [0.0, 6.022, 2.822], [0.0, 12.044, 4.245], [-4.015, 8.029, 4.245], [-4.015, 12.044, 4.245], [0.0, 0.0, 4.245], [0.0, 4.015, 4.245], [0.0, 8.029, 4.245], [-2.008, 12.07, 5.698], [-6.022, 7.996, 5.692], [2.022, 3.978, 5.683], [2.01, 7.996, 5.647], [-2.012, 4.043, 5.666], [-2.016, 8.057, 5.665], [1.996, 10.023, 6.991], [2.046, 5.995, 7.069], [-2.05, 6.066, 7.078], [-2.022, 10.055, 7.087], [-5.999, 9.994, 7.103], [-2.011, 14.05, 7.171], [0.005, 6.026, 8.411], [-0.05, 1.948, 8.425], [0.033, 10.041, 8.433], [-3.997, 10.01, 8.56], [-4.001, 6.081, 8.597], [-4.044, 14.048, 8.606], [-0.192, 3.994, 9.744], [-3.796, 4.004, 9.899], [0.135, 8.025, 9.831], [3.948, 8.066, 10.002], [-4.243, 12.009, 9.987], [-3.872, 8.078, 10.133], [1.673, 3.776, 11.422], [-1.932, 11.78, 11.242], [-1.92, 3.835, 11.557], [-6.126, 8.519, 11.471], [-1.69, 7.78, 11.517], [1.961, 8.075, 11.592], [-0.008, 10.022, 12.484], [0.188, 5.808, 12.596], [-0.151, 2.108, 12.869], [-5.455, 6.05, 12.665], [-3.828, 8.497, 13.014], [-4.119, 11.21, 12.858], [4.013, 7.44, 13.395], [-2.814, 5.948, 13.666], [-1.921, 10.393, 14.492], [1.724, 4.146, 14.383], [-3.253, 13.122, 14.631], [-0.69, 7.82, 14.34], [-5.997, 9.325, 14.575], [-2.348, 3.273, 14.296], [-0.544, 12.604, 15.549], [-3.382, 8.229, 15.793], [-0.203, 2.322, 15.869], [2.261, 6.646, 15.43], [-0.652, 5.265, 15.665], [1.116, 9.078, 16.027], [-4.11, 10.936, 16.235], [-5.93, 7.021, 16.182], [-3.445, 6.133, 17.631], [-1.338, 10.486, 17.385], [1.508, 4.328, 17.325], [3.478, 8.117, 17.6], [-2.524, 3.519, 17.291], [-1.015, 7.671, 17.279], [-6.014, 9.475, 17.645], [-3.888, 13.462, 17.494], [-0.902, 5.329, 18.829], [0.847, 9.33, 19.012], [-3.713, 11.016, 18.995], [-5.884, 6.959, 19.068], [-0.781, 12.433, 19.369], [-3.217, 8.274, 19.35], [-0.304, 2.553, 18.976], [1.566, 6.637, 19.088], [-2.323, 3.658, 20.609], [-0.817, 7.33, 20.786], [-5.749, 9.372, 20.495], [-3.885, 13.487, 20.371], [-3.475, 6.158, 21.275], [-1.471, 10.082, 20.658], [1.68, 4.094, 20.33], [3.553, 8.188, 20.566], [-1.352, 12.3, 22.398], [-2.908, 8.574, 22.636], [-0.09, 2.509, 22.064], [1.827, 6.494, 22.146], [-0.696, 5.186, 22.616], [1.045, 9.24, 21.932], [-3.958, 11.148, 21.906], [-6.127, 6.981, 22.016]]}, "structure_relaxed_in_r2scan": {"lattice_angstrom": [[4.015, 8.029, 0.0], [-8.029, 8.029, 0.0], [-5.225, 0.324, 37.927]], "species": ["Au", "Au", "Au", "Au", "Au", "Au", "Au", "In", "Au", "In", "Au", "In", "Au", "Au", "Au", "Au", "Au", "Au", "Au", "Au", "Au", "Al", "Al", "In", "Al", "Al", "Al", "As", "As", "As", "As", "As", "As", "Ga", "Ga", "Ga", "Ga", "Ga", "Ga", "As", "As", "As", "As", "As", "As", "Al", "Al", "Al", "Al", "Al", "Al", "As", "As", "As", "As", "As", "As", "Ga", "Ga", "Ga", "Ga", "Ga", "Ga", "As", "As", "As", "As", "As", "As", "Al", "Al", "Al", "Al", "Al", "Al", "As", "As", "As", "As", "As", "As", "Ga", "Ga", "Ga", "Ga", "Ga", "Ga", "As", "As", "As", "As", "As", "As", "Al", "Al", "Al", "Al", "Al", "Al", "As", "As", "As", "As", "As", "As", "Ga", "Ga", "Ga", "Ga", "Ga", "Ga", "Au", "Au", "Au", "Au", "Au", "Au", "In", "In", "Au", "In", "Au", "In", "Au", "Au", "Au", "Au", "Au", "Au", "Au", "Au", "In", "In", "In", "In", "Au", "Au", "Au", "Au", "Au", "Au", "Au", "Au", "Au", "Au", "Au", "Au", "In", "In", "In", "In", "Au", "Au", "Au", "Au", "Au", "Au", "Au", "Au", "Au", "Au", "Au", "Au", "In", "In", "In", "In", "Au", "Au", "Au", "Au"], "cartesian_positions_angstrom": [[-5.869, 11.394, -14.501], [-0.544, 9.028, -14.657], [-7.248, 7.455, -14.141], [-1.007, 11.794, -14.402], [-2.518, 5.125, -14.263], [-3.293, 8.0, -14.407], [2.121, 6.086, -13.799], [0.442, 1.905, -12.936], [-2.206, 2.25, -13.384], [-0.462, 6.59, -12.928], [-4.701, 6.074, -12.778], [-4.012, 10.213, -12.775], [-3.822, 13.885, -11.943], [-0.407, 9.363, -11.901], [-2.038, 11.739, -11.638], [-5.998, 12.175, -11.616], [-5.813, 8.317, -11.593], [2.13, 7.992, -11.614], [-2.734, 7.81, -11.53], [-0.695, 4.095, -11.417], [-3.341, 4.021, -11.241], [1.891, 10.008, -10.114], [-6.067, 10.229, -10.0], [-5.885, 6.031, -10.003], [2.134, 6.066, -9.989], [-1.971, 5.941, -10.017], [-2.054, 9.827, -9.96], [-0.079, 2.022, -8.618], [-4.058, 10.056, -8.54], [0.061, 6.057, -8.595], [-0.034, 9.989, -8.506], [-4.014, 14.072, -8.428], [-3.846, 5.997, -8.406], [-0.004, 4.03, -7.174], [-0.012, 0.057, -7.098], [0.011, 8.001, -7.082], [-4.014, 8.061, -7.074], [-4.008, 12.038, -7.067], [0.007, 11.987, -7.056], [-2.004, 12.039, -5.655], [-6.03, 8.04, -5.674], [1.984, 4.009, -5.687], [2.009, 8.034, -5.658], [-1.978, 4.009, -5.676], [-2.001, 8.033, -5.664], [-2.007, 10.037, -4.256], [-6.022, 6.022, -4.256], [-6.022, 10.037, -4.256], [2.007, 6.022, -4.256], [2.007, 10.037, -4.256], [-2.007, 6.022, -4.256], [0.0, 10.037, -2.844], [-4.015, 6.022, -2.844], [-4.015, 10.037, -2.844], [-4.015, 14.051, -2.844], [0.0, 2.007, -2.844], [0.0, 6.022, -2.844], [0.0, 12.044, -1.422], [-4.015, 8.029, -1.422], [-4.015, 12.044, -1.422], [0.0, 0.0, -1.422], [0.0, 4.015, -1.422], [0.0, 8.029, -1.422], [-2.007, 12.044, 0.0], [-6.022, 8.029, 0.0], [2.007, 4.015, 0.0], [2.007, 8.029, 0.0], [-2.007, 4.015, 0.0], [-2.007, 8.029, 0.0], [-2.007, 10.037, 1.411], [-6.022, 6.022, 1.411], [-6.022, 10.037, 1.411], [2.007, 6.022, 1.411], [2.007, 10.037, 1.411], [-2.007, 6.022, 1.411], [0.0, 10.037, 2.822], [-4.015, 6.022, 2.822], [-4.015, 10.037, 2.822], [-4.015, 14.051, 2.822], [0.0, 2.007, 2.822], [0.0, 6.022, 2.822], [0.0, 12.044, 4.245], [-4.015, 8.029, 4.245], [-4.015, 12.044, 4.245], [0.0, 0.0, 4.245], [0.0, 4.015, 4.245], [0.0, 8.029, 4.245], [-2.006, 12.069, 5.686], [-6.024, 7.996, 5.681], [2.017, 3.994, 5.673], [2.009, 7.998, 5.64], [-2.011, 4.056, 5.663], [-2.014, 8.061, 5.659], [1.986, 10.029, 6.99], [2.041, 6.004, 7.085], [-2.037, 6.078, 7.091], [-2.015, 10.06, 7.09], [-6.017, 10.003, 7.083], [-2.004, 14.045, 7.168], [0.011, 6.055, 8.442], [-0.053, 1.966, 8.405], [0.031, 10.056, 8.442], [-4.018, 10.024, 8.517], [-3.997, 6.101, 8.593], [-4.033, 14.036, 8.598], [-0.173, 3.999, 9.743], [-3.776, 4.029, 9.893], [0.163, 8.056, 9.878], [4.007, 8.073, 9.958], [-4.233, 11.988, 9.981], [-3.898, 8.116, 10.105], [1.678, 3.881, 11.418], [-1.928, 11.696, 11.208], [-1.904, 3.838, 11.557], [-6.1, 8.53, 11.458], [-1.733, 7.85, 11.497], [2.049, 8.175, 11.573], [0.018, 9.991, 12.481], [0.067, 5.817, 12.64], [-0.125, 2.083, 12.914], [-5.457, 6.005, 12.586], [-3.859, 8.444, 13.079], [-4.146, 11.152, 12.838], [4.094, 7.426, 13.412], [-2.838, 5.93, 13.64], [-1.911, 10.458, 14.434], [1.742, 4.195, 14.325], [-3.231, 13.096, 14.62], [-0.78, 7.867, 14.368], [-5.968, 9.39, 14.63], [-2.341, 3.283, 14.282], [-0.529, 12.664, 15.563], [-3.332, 8.234, 15.865], [-0.234, 2.351, 15.884], [2.304, 6.664, 15.42], [-0.652, 5.274, 15.611], [1.116, 9.064, 15.998], [-4.034, 10.913, 16.303], [-5.888, 7.014, 16.173], [-3.389, 6.168, 17.728], [-1.255, 10.463, 17.254], [1.529, 4.343, 17.191], [3.385, 8.125, 17.62], [-2.54, 3.541, 17.242], [-0.959, 7.634, 17.337], [-6.096, 9.467, 17.547], [-3.919, 13.49, 17.45], [-0.913, 5.272, 18.866], [0.884, 9.348, 19.027], [-3.479, 11.031, 19.005], [-5.875, 6.927, 19.013], [-0.776, 12.378, 19.327], [-3.236, 8.305, 19.506], [-0.357, 2.562, 18.934], [1.45, 6.661, 19.08], [-2.341, 3.606, 20.662], [-0.845, 7.247, 20.853], [-5.788, 9.365, 20.335], [-3.918, 13.499, 20.286], [-3.505, 6.085, 21.274], [-1.281, 10.045, 20.727], [1.732, 4.066, 20.096], [3.497, 8.181, 20.52], [-1.513, 12.351, 22.343], [-2.98, 8.616, 22.519], [-0.009, 2.566, 21.924], [1.75, 6.449, 22.052], [-0.738, 5.122, 22.766], [1.157, 9.24, 22.064], [-4.041, 11.16, 21.828], [-6.188, 7.006, 21.918]]}}], "notes_on_the_results": {"notes": ["the search could add or remove atoms at the chemical potentials given, as if from a reservoir, and the interface energy includes what that gained; had the two crystals been their only source, with pure elements left over or the alloy's proportions shifted, the same cells would give 0.76 J/m², or less if those elements reacted in turn", "along (001) this ordered alloy is a stack of pure planes, and the search tried only three of each face's four endings, so which parent compound's layer meets the contact, and a surplus of up to a plane, may come from that limit or from only a slight preference"]}, "run_times": ["structure search with the learned potential PET-MAD, 3 runs (168 to 194 atoms): 629 to 746 s each on 16 vCPUs (Intel Xeon).", "r²SCAN relaxation in our DFT code, 2 runs (168 to 171 atoms): 333 to 356 s each on 16 vCPUs (AMD EPYC).", "r²SCAN single point in our DFT code, 2 runs (168 to 171 atoms): 99 to 173 s each on 60 vCPUs (AMD EPYC).", "structure search with the learned potential PET-MAD (184 atoms): 1,045 s on 16 vCPUs (Intel Xeon).", "r²SCAN relaxation of a contact's cell in our DFT code (184 atoms): 112 s on 32 vCPUs (AMD EPYC).", "r²SCAN single point of a contact's cell in our DFT code (184 atoms): 472 s on 32 vCPUs (Intel Xeon).", "r²SCAN single point of the bulk semiconductor in our DFT code (4 atoms): 3 s on 16 vCPUs (AMD EPYC).", "r²SCAN single points of the bulk references in our DFT code, 6 runs (1 to 8 atoms): 4 to 17 s each on 8 vCPUs (AMD EPYC, Intel Xeon).", "r²SCAN single points of the bulk references in our DFT code (1 atoms): 5 s on 16 vCPUs (AMD EPYC)."]}